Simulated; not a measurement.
{"material": "LaSe on ZnO(000-1)", "family": "contacts to zinc oxide and gallium oxide", "design": {"semiconductor": "ZnO", "face": "(000-1)", "contact": "LaSe"}, "name": "LaSe on ZnO(000-1)", "semiconductor": "ZnO", "semiconductor_face": "(000-1)", "contact": "LaSe", "contact_structure": "relaxed from COD 1539378", "contact_space_group": "Fm-3m", "spin": "none, so any magnetic order is left out", "terminating_element": null, "segregated_element": null, "method": "Periodic cells of alternating semiconductor and contact, each with two interfaces and its own orientation of the contact, which takes the strain. The learned potential PET-MAD chose each cell's endings and arrangement. Our DFT code then relaxed all but the semiconductor's middle in r²SCAN (PAW, 480 eV). A barrier joins r²SCAN's Fermi level to the bulk's HSE06 band edges through the electrostatic potential in that middle, with spin–orbit coupling in the valence edge. It is the named face's, and the interface energy is the mean of that face's and the opposite one's. The interface energy is against the bulk semiconductor and the strained contact, whose strain energy is the learned potential's, at the chemical potentials given, which are in the middle of any range that is left free, and against the pure element for any added atoms. That with no reservoir has each cell at the potentials that favour it least, of those that the two crystals allow. A relaxation has settled once its forces are under 0.12 eV/Å and the next step promises under 0.03 eV, or once they are under 0.35 eV/Å and two steps have gained under 0.03 eV.", "check_against_measurements": {"summary": "This method failed its comparison with measurements on such contacts. Against published electron barriers of 28 contacts on ZnO and β-Ga₂O₃, it was 0.57 eV off (root mean square), and 0.28 eV too low on average. The difference between two contacts was 0.75 eV off, which is worse than the 0.25 eV of predicting none, as it makes barriers vary with the metal far more than measured ones do. Compounds and interface energies are unchecked. That comparison came before the search was made to favour stoichiometric faces, and a rerun of most of its cases was still worse than predicting none. The calculated gaps of ZnO and β-Ga₂O₃ are only 2.50 and 4.19 eV, against a measured 3.35 (as quoted in Allen's thesis, University of Canterbury, 2008) and 4.88 (as quoted by Mock et al., Physical Review B 96, 245205, 2017), so hole barriers are probably too low. So these values are this method's, and aren't known to be a real contact's.", "properties": {}}, "notes": ["on this polar face the barrier is rough, as the potential's slope in the semiconductor's middle is followed in a straight line to the face", "every interface is clean and at 0 K; the search lets the outer 3 to 4 Å of each crystal mix, which for a reactive metal can take up most or all of the contact, as that may be only 11 Å thick", "the search is short and can miss the lowest arrangement, and the barriers have no image lowering or band bending", "the k-mesh is shifted to leave out the zone's centre, so states at a band's very edge aren't sampled; a negative barrier means that the Fermi level lies in the band, and its size is rough", "VASP supplied the band edges' small steps from the k-mesh to the true extrema, and the spin–orbit shift", "in choosing the cells, any more or less O than a stoichiometric face has was priced at whichever end of the semiconductor's range of chemical potentials favours it least", "the search could add or remove outer atoms, so the element that meets the contact needn't be the one that usually ends this face"], "caution": "Some of these results are doubtful; see the notes after them.", "electron_barrier_eV": 1.07, "hole_barrier_eV": 1.43, "hse06_band_gap_eV": 2.5, "interface_energy_J_per_m2": -2.2, "interface_energy_with_no_reservoir_J_per_m2": 0.09, "values_are": "means over the cells", "cells_without_a_result": 0, "barrier_standard_error_eV": 0.27, "barrier_standard_error_is": "from the 0.27 eV by which such a contact's cells usually scatter", "chemical_potentials_against_the_elements_eV": {"Zn": -1.64, "O": -1.64, "La": -2.26, "Se": -2.26}, "cells": [{"contact_face": "(111)", "contact_strains_percent": [-0.8, -0.8], "area_angstrom2": 63.6, "formula": "La19O61Se16Zn54", "electron_barrier_eV": 1.07, "hole_barrier_eV": 1.43, "interface_energy_J_per_m2": -2.2, "rough_electron_barrier_at_the_opposite_face_eV": -1.2, "depth_of_the_deepest_atom_whose_bonding_differs_from_the_bulks_angstrom": 5.2, "k_mesh": [4, 4, 1], "largest_force_eV_per_angstrom": 0.042, "relaxation_settled": true, "thickest_mixed_layer_angstrom": 0.0, "contact_atoms": 35, "contact_atoms_over_3.6_angstrom_from_the_semiconductors": 21, "structure_from_the_learned_potential": {"lattice_angstrom": [[6.478, 5.61, 0.0], [-8.097, 2.805, 0.0], [-3.933, 0.288, 37.855]], "species": ["Se", "Se", "Se", "Se", "La", "La", "O", "La", "O", "O", "O", "La", "O", "Zn", "Zn", "O", "Zn", "O", "O", "Zn", "O", "O", "O", "O", "Zn", "Zn", "Zn", "Zn", "Zn", "Zn", "Zn", "Zn", "Zn", "Zn", "O", "O", "O", "O", "O", "O", "O", "Zn", "Zn", "Zn", "Zn", "Zn", "Zn", "Zn", "O", "O", "O", "O", "O", "O", "O", "Zn", "Zn", "Zn", "Zn", "Zn", "Zn", "Zn", "O", "O", "O", "O", "O", "O", "O", "Zn", "Zn", "Zn", "Zn", "Zn", "Zn", "Zn", "O", "O", "O", "O", "O", "O", "O", "Zn", "Zn", "Zn", "Zn", "Zn", "Zn", "Zn", "O", "O", "O", "O", "O", "O", "O", "Zn", "Zn", "Zn", "Zn", "Zn", "Zn", "Zn", "O", "O", "O", "O", "O", "O", "O", "Zn", "Zn", "Zn", "Zn", "Zn", "O", "O", "O", "O", "O", "O", "O", "La", "La", "La", "Se", "Se", "Se", "Se", "La", "La", "La", "La", "Se", "Se", "Se", "Se", "La", "La", "La", "La", "Se", "Se", "Se", "Se", "La", "La", "La", "La"], "cartesian_positions_angstrom": [[-0.167, 3.912, -13.209], [-4.163, 5.318, -13.139], [3.141, 6.714, -13.086], [-0.984, 8.091, -13.041], [2.028, 4.392, -10.948], [-4.986, 3.02, -11.059], [-2.942, 3.655, -10.162], [-2.068, 5.755, -10.364], [1.654, 1.956, -10.478], [1.45, 6.552, -10.15], [4.023, 3.895, -9.989], [-0.715, 1.975, -10.686], [-0.184, 4.088, -9.99], [-6.574, 3.937, -8.435], [1.634, 6.572, -8.206], [-4.962, 2.928, -7.736], [3.435, 3.736, -8.098], [-0.109, 0.276, -9.261], [-3.014, 5.529, -7.595], [0.011, 3.87, -8.032], [-1.509, 2.642, -7.561], [3.254, 5.637, -7.536], [1.692, 2.904, -7.581], [-0.015, 5.745, -7.453], [-3.142, 3.599, -8.135], [-1.564, 6.924, -7.351], [-1.319, 0.611, -7.66], [-4.914, 2.83, -5.652], [-3.235, 5.576, -5.511], [-1.62, 2.808, -5.529], [0.049, 5.608, -5.432], [-0.021, 0.072, -5.559], [1.639, 2.8, -5.571], [3.223, 5.616, -5.523], [-6.481, 3.757, -4.925], [3.255, 3.734, -4.95], [-3.27, 3.711, -4.974], [-1.616, 6.527, -4.896], [-1.65, 0.961, -4.882], [0.015, 3.726, -4.941], [1.638, 6.605, -4.938], [-6.478, 3.74, -2.929], [3.239, 3.74, -2.929], [-3.239, 3.74, -2.929], [-1.619, 6.545, -2.929], [-1.619, 0.935, -2.929], [0.0, 3.74, -2.929], [1.619, 6.545, -2.929], [-4.858, 2.805, -2.296], [-3.239, 5.61, -2.296], [-1.619, 2.805, -2.296], [0.0, 5.61, -2.296], [0.0, 0.0, -2.296], [1.619, 2.805, -2.296], [3.239, 5.61, -2.296], [-4.858, 2.805, -0.316], [-3.239, 5.61, -0.316], [-1.619, 2.805, -0.316], [0.0, 5.61, -0.316], [0.0, 0.0, -0.316], [1.619, 2.805, -0.316], [3.239, 5.61, -0.316], [-6.478, 3.74, 0.316], [3.239, 3.74, 0.316], [-3.239, 3.74, 0.316], [-1.619, 6.545, 0.316], [-1.619, 0.935, 0.316], [0.0, 3.74, 0.316], [1.619, 6.545, 0.316], [-6.478, 3.74, 2.296], [3.239, 3.74, 2.296], [-3.239, 3.74, 2.296], [-1.619, 6.545, 2.296], [-1.619, 0.935, 2.296], [0.0, 3.74, 2.296], [1.619, 6.545, 2.296], [-4.858, 2.805, 2.929], [-3.239, 5.61, 2.929], [-1.619, 2.805, 2.929], [0.0, 5.61, 2.929], [0.0, 0.0, 2.929], [1.619, 2.805, 2.929], [3.239, 5.61, 2.929], [-4.878, 2.776, 4.91], [-3.239, 5.608, 4.901], [-1.625, 2.8, 4.901], [0.001, 5.602, 4.902], [-0.014, 0.023, 4.91], [1.647, 2.797, 4.91], [3.237, 5.605, 4.947], [-6.479, 3.736, 5.537], [3.254, 3.727, 5.564], [-3.256, 3.731, 5.493], [-1.617, 6.556, 5.492], [-1.622, 0.95, 5.564], [0.009, 3.725, 5.494], [1.602, 6.53, 5.565], [-1.617, 6.58, 7.452], [-3.281, 3.712, 7.453], [0.034, 3.705, 7.454], [3.328, 3.654, 7.559], [1.505, 6.497, 7.561], [-1.599, 1.042, 7.561], [-6.479, 3.732, 7.522], [3.237, 5.602, 8.018], [-0.015, 0.006, 8.138], [-4.866, 2.778, 8.139], [1.637, 2.803, 8.139], [-0.091, 5.532, 8.195], [-1.639, 2.908, 8.195], [-3.135, 5.56, 8.195], [-1.623, 4.669, 9.508], [3.236, 5.594, 9.897], [-1.393, 8.177, 10.1], [-4.778, 3.105, 10.101], [1.311, 2.709, 10.101], [-6.48, 3.728, 10.691], [-0.348, 3.583, 10.796], [-1.32, 6.308, 10.801], [-3.195, 4.104, 10.802], [4.923, 5.73, 10.926], [2.276, 6.99, 10.926], [2.515, 4.068, 10.929], [-2.037, 2.266, 11.687], [-3.486, 6.228, 11.703], [0.664, 5.501, 11.692], [3.222, 5.591, 14.142], [-0.862, 6.97, 14.189], [-0.02, 2.828, 14.193], [-4.029, 4.17, 14.19], [-1.64, 4.655, 15.878], [2.414, 3.241, 15.823], [-4.89, 1.852, 15.822], [-0.824, 0.456, 15.822], [0.807, 5.123, 17.644], [-3.268, 6.538, 17.644], [-2.458, 2.305, 17.644], [-6.496, 3.722, 17.635], [-4.069, 4.185, 19.454], [-0.022, 2.782, 19.45], [-0.831, 6.994, 19.445], [3.22, 5.591, 19.453], [-1.64, 4.657, 21.244], [2.409, 3.259, 21.234], [-4.88, 1.846, 21.226], [-0.833, 0.449, 21.215], [-6.513, 3.711, 22.956], [-2.452, 2.295, 22.973], [-3.258, 6.552, 22.984], [0.798, 5.13, 23.002]]}, "structure_relaxed_in_r2scan": {"lattice_angstrom": [[6.478, 5.61, 0.0], [-8.097, 2.805, 0.0], [-3.893, 0.358, 37.824]], "species": ["Se", "Se", "Se", "Se", "La", "La", "O", "La", "O", "O", "O", "La", "O", "Zn", "Zn", "O", "Zn", "O", "O", "Zn", "O", "O", "O", "O", "Zn", "Zn", "Zn", "Zn", "Zn", "Zn", "Zn", "Zn", "Zn", "Zn", "O", "O", "O", "O", "O", "O", "O", "Zn", "Zn", "Zn", "Zn", "Zn", "Zn", "Zn", "O", "O", "O", "O", "O", "O", "O", "Zn", "Zn", "Zn", "Zn", "Zn", "Zn", "Zn", "O", "O", "O", "O", "O", "O", "O", "Zn", "Zn", "Zn", "Zn", "Zn", "Zn", "Zn", "O", "O", "O", "O", "O", "O", "O", "Zn", "Zn", "Zn", "Zn", "Zn", "Zn", "Zn", "O", "O", "O", "O", "O", "O", "O", "Zn", "Zn", "Zn", "Zn", "Zn", "Zn", "Zn", "O", "O", "O", "O", "O", "O", "O", "Zn", "Zn", "Zn", "Zn", "Zn", "O", "O", "O", "O", "O", "O", "O", "La", "La", "La", "Se", "Se", "Se", "Se", "La", "La", "La", "La", "Se", "Se", "Se", "Se", "La", "La", "La", "La", "Se", "Se", "Se", "Se", "La", "La", "La", "La"], "cartesian_positions_angstrom": [[-0.195, 3.835, -13.17], [-4.174, 5.257, -13.105], [3.148, 6.639, -13.052], [-1.042, 7.998, -12.948], [2.039, 4.333, -10.965], [-4.992, 2.921, -11.092], [-2.951, 3.575, -10.168], [-2.102, 5.645, -10.614], [1.675, 1.869, -10.414], [1.488, 6.478, -10.131], [4.057, 3.867, -10.001], [-0.71, 1.88, -10.68], [-0.191, 4.02, -10.006], [-6.524, 3.984, -8.46], [1.636, 6.588, -8.202], [-4.943, 2.947, -7.72], [3.467, 3.764, -8.117], [-0.081, 0.191, -9.151], [-3.013, 5.559, -7.559], [-0.001, 3.907, -8.059], [-1.513, 2.683, -7.542], [3.264, 5.663, -7.522], [1.699, 2.951, -7.586], [-0.031, 5.784, -7.47], [-3.134, 3.648, -8.164], [-1.567, 6.998, -7.508], [-1.329, 0.687, -7.609], [-4.912, 2.847, -5.657], [-3.22, 5.596, -5.527], [-1.618, 2.826, -5.514], [0.032, 5.635, -5.466], [-0.012, 0.034, -5.557], [1.639, 2.812, -5.585], [3.221, 5.624, -5.515], [-6.489, 3.766, -4.926], [3.257, 3.743, -4.94], [-3.271, 3.723, -4.961], [-1.615, 6.53, -4.874], [-1.644, 0.969, -4.88], [0.02, 3.748, -4.939], [1.632, 6.614, -4.934], [-6.478, 3.74, -2.929], [3.239, 3.74, -2.929], [-3.239, 3.74, -2.929], [-1.619, 6.545, -2.929], [-1.619, 0.935, -2.929], [0.0, 3.74, -2.929], [1.619, 6.545, -2.929], [-4.858, 2.805, -2.296], [-3.239, 5.61, -2.296], [-1.619, 2.805, -2.296], [0.0, 5.61, -2.296], [0.0, 0.0, -2.296], [1.619, 2.805, -2.296], [3.239, 5.61, -2.296], [-4.858, 2.805, -0.316], [-3.239, 5.61, -0.316], [-1.619, 2.805, -0.316], [0.0, 5.61, -0.316], [0.0, 0.0, -0.316], [1.619, 2.805, -0.316], [3.239, 5.61, -0.316], [-6.478, 3.74, 0.316], [3.239, 3.74, 0.316], [-3.239, 3.74, 0.316], [-1.619, 6.545, 0.316], [-1.619, 0.935, 0.316], [0.0, 3.74, 0.316], [1.619, 6.545, 0.316], [-6.478, 3.74, 2.296], [3.239, 3.74, 2.296], [-3.239, 3.74, 2.296], [-1.619, 6.545, 2.296], [-1.619, 0.935, 2.296], [0.0, 3.74, 2.296], [1.619, 6.545, 2.296], [-4.858, 2.805, 2.929], [-3.239, 5.61, 2.929], [-1.619, 2.805, 2.929], [0.0, 5.61, 2.929], [0.0, 0.0, 2.929], [1.619, 2.805, 2.929], [3.239, 5.61, 2.929], [-4.878, 2.779, 4.917], [-3.239, 5.61, 4.908], [-1.624, 2.801, 4.908], [0.001, 5.604, 4.908], [-0.012, 0.024, 4.917], [1.647, 2.797, 4.917], [3.237, 5.606, 4.955], [-6.479, 3.737, 5.539], [3.254, 3.729, 5.558], [-3.254, 3.733, 5.482], [-1.617, 6.556, 5.483], [-1.622, 0.95, 5.558], [0.009, 3.726, 5.483], [1.603, 6.531, 5.558], [-1.619, 6.58, 7.453], [-3.281, 3.714, 7.451], [0.032, 3.71, 7.453], [3.323, 3.657, 7.565], [1.507, 6.5, 7.565], [-1.601, 1.042, 7.565], [-6.481, 3.733, 7.537], [3.236, 5.603, 8.011], [-0.02, 0.004, 8.129], [-4.862, 2.779, 8.127], [1.633, 2.807, 8.129], [-0.092, 5.535, 8.177], [-1.637, 2.911, 8.175], [-3.138, 5.559, 8.175], [-1.626, 4.665, 9.523], [3.233, 5.598, 9.897], [-1.401, 8.175, 10.101], [-4.778, 3.106, 10.1], [1.301, 2.715, 10.101], [-6.484, 3.73, 10.646], [-0.355, 3.578, 10.805], [-1.323, 6.309, 10.804], [-3.203, 4.107, 10.804], [4.92, 5.756, 10.916], [2.252, 6.983, 10.914], [2.524, 4.059, 10.916], [-2.06, 2.266, 11.716], [-3.487, 6.237, 11.72], [0.665, 5.49, 11.715], [3.217, 5.59, 14.126], [-0.87, 6.952, 14.194], [-0.033, 2.836, 14.198], [-4.009, 4.172, 14.191], [-1.644, 4.653, 15.901], [2.41, 3.236, 15.814], [-4.895, 1.855, 15.818], [-0.827, 0.454, 15.823], [0.808, 5.12, 17.638], [-3.283, 6.54, 17.635], [-2.469, 2.292, 17.635], [-6.504, 3.717, 17.618], [-4.064, 4.185, 19.465], [-0.013, 2.771, 19.468], [-0.828, 7.002, 19.468], [3.233, 5.591, 19.483], [-1.63, 4.653, 21.245], [2.431, 3.254, 21.225], [-4.861, 1.853, 21.216], [-0.82, 0.449, 21.217], [-6.5, 3.711, 22.903], [-2.445, 2.28, 22.942], [-3.248, 6.561, 22.948], [0.82, 5.134, 22.946]]}}], "notes_on_the_results": {"notes": ["in cell 1 the two interfaces together hold much more O than the semiconductor's formula gives, as the search could add and remove atoms; a real contact with less O to draw on could have another barrier", "a negative interface energy may mean that the two crystals gain by reacting, or may come from where a free chemical potential was put in its range. The barrier is that of the arrangements found, and another search could give a different one", "the search could add or remove atoms at the chemical potentials given, as if from a reservoir, and the interface energy includes what that gained; had the two crystals been their only source, with pure elements left over, the same cells would give 0.09 J/m², or less if those elements reacted in turn"]}, "run_times": ["structure search with the learned potential PET-MAD (150 atoms): 935 s on 16 vCPUs (AMD EPYC).", "r²SCAN relaxation in our DFT code (150 atoms): 177 s on 16 vCPUs (Intel Xeon).", "r²SCAN single point in our DFT code (150 atoms): 1,166 s on 16 vCPUs (Intel Xeon)."]}